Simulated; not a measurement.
{"formula": "Ca4LaSe5", "space_group": "I4/mmm", "property": "plasma frequency and Fermi velocity", "method": {"name": "r²SCAN+rVV10", "program": "The DFT code and BoltzTraP2 26.3.1", "known_error": "In our tests on 28 metals, its plasma frequencies missed the measured ones by 13% in the median and were mostly too high, most of all in the magnets Fe and FeSn, at 1.7 and 2.6 times the measured."}, "notes": ["BoltzTraP2 interpolated the bands from 218 irreducible k-points. The sums over the Fermi surface are at 300 K, without spin–orbit coupling. The plasma frequency is Drude's, unscreened. All electrons are taken to have one mean free path λ, which isn't calculated. Correlations that make electrons heavier are left out."], "structure": {"cell": {"a": 4.207, "c": 29.778}, "sites": [["Ca", "4e", 0, 0, 0.201], ["Ca", "4e", 0, 0, 0.3986], ["La", "2a", 0, 0, 0], ["Se", "2b", 0, 0, 0.5], ["Se", "4e", 0, 0, 0.1021], ["Se", "4e", 0, 0, 0.2998]], "relaxed_in": "r²SCAN+rVV10", "starting_structure": "a calculated one from the Alexandria database"}, "values": {"plasma_frequency_eV": 2.41, "rms_fermi_velocity_1e5_m_per_s": 5.92, "resistivity_times_mean_free_path_1e-16_ohm_m2": 52.6, "lowest_plasma_frequency_eV": 0.73, "highest_plasma_frequency_eV": 2.9, "resistivity_times_mean_free_path_along_best_axis_1e-16_ohm_m2": 36.7, "resistivity_times_mean_free_path_along_worst_axis_1e-16_ohm_m2": 392}, "ground_state": {"method": "r²SCAN+rVV10", "program": "dft", "energy_above_hull_meV_per_atom": 26, "magnetic_order": "none"}, "notes_on_the_results": {"notes": ["The plasma frequency is 2.90 eV in the ab plane and 0.73 along c, with a root mean square of 2.41. On their own k-mesh, these sums have 0.17 states per eV and atom at the Fermi level.", "The resistivity times λ is 36.7 × 10⁻¹⁶ Ω m² in the ab plane and 392 along c, with a harmonic mean of 52.6."]}, "run_times": {"this_property": ["r²SCAN+rVV10 single point with band energies, 5 runs (10 atoms, 200 k-points): from 10 s (bands at 40 k-points) to 22 s (bands at 218 k-points) on 16 vCPUs (AMD EPYC), summing to 89 s.", "BoltzTraP2, band interpolation and Boltzmann transport, 3 runs (10 atoms, 3 bands): from 2 s (40 irreducible k-points) to 2 s (218 irreducible k-points) on 4 vCPUs (AMD EPYC), summing to 6 s.", "Together these used 24 vCPU-minutes."]}}